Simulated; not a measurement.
{"formula": "TlIn2GaSe4", "space_group": "I222", "property": "effective masses", "method": {"name": "r²SCAN+rVV10 without spin–orbit coupling or phonons, as the bare bands' conductivity masses, averaged over each edge's carriers at 300 K", "program": "The DFT code and BoltzTraP2 26.3.1", "known_error": "In our tests against HSE06 with spin–orbit coupling, r²SCAN's mean masses were 8% off for the electrons of 12 semiconductors and 13% off for the holes of nine, which were mostly too light."}, "notes": ["A carrier's mass is the harmonic mean over directions.", "The distance to the next band is the least at one k-point, among the states within 0.1 eV of the edge.", "Spin–orbit coupling on its heavy atoms can change the masses markedly.", "Coordinates of k are in the reciprocal axes of the conventional cell.", "The remaining notes are on the crystal's structure and ground state.", "The ground state's two gaps alone don't show whether spin–orbit coupling has inverted the bands.", "With spin–orbit coupling a gap in r²SCAN+rVV10 is usually too narrow, unless the bands are inverted, so it needn't be nearer the real one than the gap without."], "caution": "Some of these results are doubtful; see the notes after them.", "structure": {"cell": {"a": 6.612, "b": 8.01, "c": 8.045}, "sites": [["Tl", "2a", 0, 0, 0], ["In", "2b", 0.5, 0, 0], ["In", "2d", 0, 0.5, 0], ["Ga", "2c", 0, 0, 0.5], ["Se", "8k", 0.2303, 0.1686, 0.667]], "relaxed_in": "r²SCAN+rVV10", "starting_structure": "a calculated one from the Materials Project"}, "values": {"electron_mass_mₑ": 0.41, "electron_masses_by_direction_mₑ": {"along a": 0.32, "along c": 0.46, "along b": 0.5}, "electron_density_of_states_mass_mₑ": 0.41, "effective_density_of_conduction_states_at_300_K_per_cm3": 6.5e+18, "conduction_bottom_at": "zone-boundary point k = (0, 0, 1)", "distance_to_the_next_conduction_band_eV": 1.67, "hole_mass_mₑ": 0.49, "hole_masses_by_direction_mₑ": {"along c": 0.34, "along b": 0.35, "along a": 2.9}, "hole_density_of_states_mass_mₑ": 0.67, "effective_density_of_valence_states_at_300_K_per_cm3": 1.4e+19, "valence_top_at": "zone-boundary point k = (0, 0, 1)", "distance_to_the_next_valence_band_eV": 1.23}, "ground_state": {"method": "r²SCAN+rVV10", "program": "dft", "energy_above_hull_meV_per_atom": 49, "magnetic_order": "none"}, "notes_on_the_results": {"notes": ["Spin–orbit coupling may invert these bands, which would make these masses false.", "The remaining notes are on the crystal's structure and ground state.", "In r²SCAN+rVV10, a gap as narrow as this crystal's is often half the real one, or less."]}, "run_times": {"this_property": ["r²SCAN+rVV10 single point with band energies (8 atoms, 108 k-points, bands at 51 k-points): 33 s on 4 vCPUs (Intel Xeon).", "r²SCAN+rVV10 single point with band energies, 5 runs (8 atoms, 108 k-points): from 12 s (bands at 179 k-points) to 22 s (bands at 320 k-points) on 16 vCPUs, summing to 77 s.", "BoltzTraP2, band interpolation and Boltzmann transport (8 atoms, 2 bands, 468 irreducible k-points): 13 s on 4 vCPUs (Intel Xeon).", "Together these used 24 vCPU-minutes."]}}